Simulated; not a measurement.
{"series": "The Σ53 (6-41)[11-2] symmetric tilt boundary in fcc crystals", "what_changes": "the crystal", "about": "These values are gathered from the members' own records, and the series may have further members that aren't given here. A pair of members is compared in the methods that have both. The methods disagree on it if two put it in opposite orders, each by more than any stated margin, and it's otherwise too close to tell if one is within that margin. Signs are counted likewise. A percentage is null where the mean size is within the margin. Agreement between methods doesn't show that they're right.", "quantities": [{"quantity": "the boundary's energy, in J/m²", "methods_and_checks": ["DFT at 0 K in the DFT code, on the lowest form that a search with potentials found, but for any that was set aside. r²SCAN relaxed it, and PBEsol and RPBE are single points, scaled to their own bulk volumes. The parted faces keep the boundary's repeat, with no larger reconstruction, and may keep part of the boundary. This sort missed its lab check, of clean boundaries in metals. The median of three of our higher-energy boundaries stood for a polycrystal. The energies were measured hot, and ours are at 0 K. Works of separation are unchecked."], "members": [{"member": "Al", "r²SCAN": 0.615, "PBEsol": 0.506, "RPBE": 0.455}, {"member": "Cu", "note": "With all its atoms free, the cleaved cell's thin grains or its second boundary changed, and r²SCAN's work of separation was 2.47 J/m². So the half of it around that boundary was held, which can leave the work a few per cent high. The grains are distorted even in their middles (an atom's neighbours lie up to 0.19 Å from their places), so the two boundaries interact. ", "r²SCAN": 0.781, "PBEsol": 0.809, "RPBE": 0.632}, {"member": "Ir", "r²SCAN": 1.834, "PBEsol": 1.974, "RPBE": 1.661}, {"member": "Rh", "r²SCAN": 1.498, "PBEsol": 1.638, "RPBE": 1.336}], "agreement": {"margin": 0.02, "all methods": {"on_each_member's_sign": {"agree": 4, "disagree": 0}, "on_each_pair's_order": {"agree": 6, "disagree": 0}}, "PBEsol against r²SCAN": {"on_each_member's_sign": {"agree": 4, "disagree": 0}, "on_each_pair's_order": {"agree": 6, "disagree": 0}, "mean_difference": 0.0497, "mean_absolute_difference_as_percent_of_the_mean_size": 8.8, "mean_absolute_difference_in_changes_between_members_as_percent_of_their_mean_size": 19.6}, "RPBE against r²SCAN": {"on_each_member's_sign": {"agree": 4, "disagree": 0}, "on_each_pair's_order": {"agree": 6, "disagree": 0}, "mean_difference": -0.161, "mean_absolute_difference_as_percent_of_the_mean_size": 13.6, "mean_absolute_difference_in_changes_between_members_as_percent_of_their_mean_size": 1.7}}}, {"quantity": "the work of separation, in J/m²", "methods_and_checks": ["DFT at 0 K in the DFT code, on the lowest form that a search with potentials found, but for any that was set aside. r²SCAN relaxed it, and PBEsol and RPBE are single points, scaled to their own bulk volumes. The parted faces keep the boundary's repeat, with no larger reconstruction, and may keep part of the boundary. This sort missed its lab check, of clean boundaries in metals. The median of three of our higher-energy boundaries stood for a polycrystal. The energies were measured hot, and ours are at 0 K. Works of separation are unchecked."], "members": [{"member": "Al", "r²SCAN": 1.65, "PBEsol": 1.84, "RPBE": 1.38}, {"member": "Cu", "note": "With all its atoms free, the cleaved cell's thin grains or its second boundary changed, and r²SCAN's work of separation was 2.47 J/m². So the half of it around that boundary was held, which can leave the work a few per cent high. The grains are distorted even in their middles (an atom's neighbours lie up to 0.19 Å from their places), so the two boundaries interact. ", "r²SCAN": 3.1, "PBEsol": 3.27, "RPBE": 2.19}, {"member": "Ir", "r²SCAN": 4.64, "PBEsol": 4.95, "RPBE": 3.78}, {"member": "Rh", "r²SCAN": 4.0, "PBEsol": 4.37, "RPBE": 3.16}], "agreement": {"margin": 0.04, "all methods": {"on_each_member's_sign": {"agree": 4, "disagree": 0}, "on_each_pair's_order": {"agree": 6, "disagree": 0}}, "PBEsol against r²SCAN": {"on_each_member's_sign": {"agree": 4, "disagree": 0}, "on_each_pair's_order": {"agree": 6, "disagree": 0}, "mean_difference": 0.26, "mean_absolute_difference_as_percent_of_the_mean_size": 7.8, "mean_absolute_difference_in_changes_between_members_as_percent_of_their_mean_size": 7.3}, "RPBE against r²SCAN": {"on_each_member's_sign": {"agree": 4, "disagree": 0}, "on_each_pair's_order": {"agree": 6, "disagree": 0}, "mean_difference": -0.72, "mean_absolute_difference_as_percent_of_the_mean_size": 21.5, "mean_absolute_difference_in_changes_between_members_as_percent_of_their_mean_size": 19.7}}}, {"quantity": "the excess volume, in Å³/Å²", "methods_and_checks": ["DFT at 0 K in the DFT code, on the lowest form that a search with potentials found, but for any that was set aside. r²SCAN relaxed it, and PBEsol and RPBE are single points, scaled to their own bulk volumes. The parted faces keep the boundary's repeat, with no larger reconstruction, and may keep part of the boundary. This sort missed its lab check, of clean boundaries in metals. The median of three of our higher-energy boundaries stood for a polycrystal. The energies were measured hot, and ours are at 0 K. Works of separation are unchecked."], "members": [{"member": "Al", "r²SCAN": 0.38}, {"member": "Cu", "note": "With all its atoms free, the cleaved cell's thin grains or its second boundary changed, and r²SCAN's work of separation was 2.47 J/m². So the half of it around that boundary was held, which can leave the work a few per cent high. The grains are distorted even in their middles (an atom's neighbours lie up to 0.19 Å from their places), so the two boundaries interact. ", "r²SCAN": 0.27}, {"member": "Ir", "r²SCAN": 0.37}, {"member": "Rh", "r²SCAN": 0.3}]}]}